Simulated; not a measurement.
{"material": "amorphous Zr₉₁Ta₉ oxide", "family": "optical oxide films and glasses", "design": {"base": "Zr", "second": "Ta", "second_percent": 9, "third": null, "third_percent": 0, "fourth": null, "fourth_percent": 0}, "nominal_atomic_percent": {"O": 67.16, "Ta": 2.96, "Zr": 29.89}, "method": "One cell of this glass, which learned potentials quenched from the melt and DFT then relaxed. One cell's values scatter about the glass's. Springs kept the hot anions from pairing. So fast a quench leaves more disorder than a real glass has, and the composition may really crystallise or unmix. VASP then calculated the cells in r²SCAN+rVV10 at one k-point, without spin. A cell counts as relaxed if no force is over 0.15 eV/Å. A learned potential proposes how the ions follow a strain or a field, and directions in which it slides are pinned. That can leave one cell's modulus a fifth too high. The moduli are Voigt's averages, an upper bound. Neighbours are counted within 1.32 times the cation's usual distance to its three nearest anions, and their means are over the cations. The mean bond length averages each kind of bond's median. The formation energy is from the elements' crystals and molecules, whose runs had their own cutoff and k-meshes, with no correction. The electrons' responses are plain r²SCAN's. The spectrum is of independent electrons on a finer mesh, with the empty bands raised by HSE06's shift. Tauc's line is fitted where α is 30,000 to 200,000 per cm, and no gap is given where it ends well below the cells' lowest transitions. The index is at 633 nm, from ε∞ in a finite field, with that spectrum's dispersion.", "check_against_measurements": {"summary": "Against measurements on dense films and bulk glasses of oxides and oxynitrides, this method's mean error, and its root-mean-square error in a change, were: density 1% low and 5% (45 cases); Young's modulus 18% low and 21% (29 cases); index 1% high and 3% (34 cases); dielectric constant κ 3% low and 37% (76 cases); Tauc gap 13% low and 23% (31 cases, and 1 with no value). Over amorphous materials of all sorts, they were 1% high and 2% for 50 bond lengths, and 1% high and 13% for 53 coordination numbers. No formation energy or thermal conductivity was compared.", "properties": {"density": {"bar": "met", "least_change_taken_as_resolved": "12%"}, "Young's modulus": {"bar": "missed, with an error in a change of 21% (23% among films), against a bar of 11% and 64% for predicting no change", "least_change_taken_as_resolved": "26%"}, "refractive index": {"bar": "missed, with an error in a change of 4.1% among films, against a bar of 3.5% and 19% for predicting no change", "least_change_taken_as_resolved": "7%"}, "dielectric constant κ": {"bar": "missed, with an error in a change of 37% (45% among films), against a bar of 15% and 90% for predicting no change", "least_change_taken_as_resolved": "57%"}, "Tauc gap": {"bar": "missed, with an error in a change of 23%, against a bar of 9% and 39% for predicting no change", "least_change_taken_as_resolved": "26%"}, "mean bond length": {"bar": "missed, with an error in a change of 2.7% among films, against a bar of 2% and 22% for predicting no change", "least_change_taken_as_resolved": "4%"}, "mean coordination number": {"bar": "missed, with an error in a change of 13% (15% among films), against a bar of 10% and 69% for predicting no change", "least_change_taken_as_resolved": "17%"}}}, "known_limit": "In the comparison with measurements, five of nine films with much La or Zr had a calculated κ of 1.6 to 1.8 times the measured one, though two of LaLuO₃ had a third too little. So a rise in κ that comes from adding either may not be real.", "atoms_in_the_cell": {"O": 65, "Ta": 2, "Zr": 30}, "density_g_per_cm3": 5.924, "youngs_modulus_gpa": 137.315, "mean_coordination": 6.719, "mean_bond_length_angstrom": 2.129, "formation_energy_ev_per_atom": -3.626, "static_dielectric_constant": 32.154, "refractive_index": 2.241, "tauc_gap_ev": 4.889, "bulk_modulus_gpa": 126.764, "shear_modulus_gpa": 52.035, "electronic_dielectric_constant": 4.842, "hse06_gap_between_levels_at_gamma_ev": 4.864, "failures": [], "structure_from_the_learned_potential": {"cubic_cell_side_angstrom": 10.557, "positions_angstrom": {"O": [[3.556, 6.162, 4.177], [3.292, 8.062, 2.517], [1.236, 5.674, 2.487], [9.228, 7.895, 1.27], [8.955, 4.965, 2.659], [3.681, 3.432, 8.923], [5.683, 10.16, 1.837], [7.064, 0.72, 7.165], [0.971, 8.855, 5.718], [9.94, 8.574, 8.559], [3.937, 5.214, 1.212], [7.399, 8.445, 9.476], [3.392, 9.763, 5.166], [7.626, 2.285, 3.122], [3.451, 4.725, 6.505], [0.453, 10.002, 0.465], [4.704, 8.298, 8.702], [6.522, 8.671, 6.6], [2.1, 2.667, 6.732], [8.429, 2.933, 7.352], [5.203, 1.895, 2.873], [1.173, 6.589, 7.963], [10.35, 5.913, 0.206], [5.256, 8.402, 4.151], [6.659, 6.11, 5.834], [3.636, 9.995, 10.528], [3.072, 2.491, 1.197], [6.036, 0.769, 9.996], [3.978, 1.128, 7.904], [8.168, 0.019, 1.06], [0.048, 3.434, 8.456], [8.288, 2.554, 0.098], [1.5, 0.905, 4.672], [5.688, 4.792, 3.096], [1.968, 7.764, 10.554], [5.936, 5.88, 8.357], [9.043, 6.816, 4.68], [0.634, 3.272, 4.276], [1.019, 6.599, 4.758], [0.627, 4.772, 6.378], [5.465, 7.387, 0.807], [10.387, 0.781, 2.81], [6.203, 3.506, 5.828], [3.325, 7.503, 6.561], [0.733, 8.685, 2.881], [6.1, 3.416, 8.42], [4.339, 1.513, 5.392], [9.272, 1.497, 5.113], [7.047, 7.017, 3.187], [8.942, 0.454, 8.886], [3.047, 3.422, 3.572], [8.784, 6.491, 7.54], [6.679, 0.034, 4.544], [3.319, 5.894, 9.252], [1.517, 4.255, 10.16], [2.881, 0.276, 2.587], [9.009, 9.071, 6.066], [1.645, 1.349, 9.608], [0.175, 3.006, 1.579], [8.865, 9.386, 3.561], [5.575, 3.201, 0.615], [8.292, 5.06, 9.497], [8.688, 3.941, 5.114], [0.333, 0.759, 6.963], [2.045, 9.702, 8.05]], "Ta": [[4.438, 3.504, 2.224], [9.601, 9.735, 1.78]], "Zr": [[7.285, 1.813, 5.417], [7.442, 1.896, 8.934], [8.027, 9.493, 7.789], [4.954, 4.76, 9.765], [1.986, 5.837, 0.637], [9.473, 3.021, 3.189], [5.612, 9.134, 10.489], [5.03, 6.849, 2.702], [9.956, 3.89, 10.338], [2.111, 4.803, 4.846], [7.342, 8.495, 4.646], [9.002, 7.012, 9.672], [6.697, 1.402, 1.443], [10.38, 7.198, 6.424], [7.5, 4.81, 7.405], [1.7, 1.948, 2.787], [10.134, 6.721, 2.885], [0.362, 10.529, 8.919], [7.425, 5.206, 4.152], [10.388, 10.309, 4.807], [2.683, 7.894, 8.588], [10.404, 2.82, 6.413], [4.444, 2.929, 6.846], [4.743, 10.544, 3.843], [2.608, 7.977, 4.571], [3.539, 1.443, 9.862], [2.508, 0.553, 6.472], [1.901, 4.522, 8.12], [5.246, 7.216, 6.974], [2.256, 9.328, 1.386]]}}, "structure_relaxed_by_dft": {"cubic_cell_side_angstrom": 10.507, "positions_angstrom": {"O": [[3.542, 6.13, 4.134], [3.382, 8.122, 2.543], [1.291, 5.519, 2.53], [9.132, 7.862, 1.225], [8.913, 4.878, 2.644], [3.67, 3.458, 8.88], [5.671, 9.97, 1.803], [7.018, 0.721, 7.14], [0.97, 8.845, 5.658], [9.882, 8.572, 8.587], [3.886, 5.168, 1.239], [7.362, 8.393, 9.465], [3.412, 9.811, 5.186], [7.472, 2.406, 3.165], [3.462, 4.777, 6.473], [0.472, 10.051, 0.497], [4.674, 8.254, 8.599], [6.494, 8.664, 6.601], [2.179, 2.679, 6.618], [8.382, 2.964, 7.385], [5.129, 1.773, 2.731], [1.134, 6.561, 7.986], [10.292, 5.871, 0.367], [5.206, 8.233, 4.303], [6.698, 6.203, 5.725], [3.608, 9.937, 10.413], [3.013, 2.474, 1.169], [5.967, 0.768, 9.962], [3.984, 1.147, 7.799], [8.144, 0.029, 1.113], [0.06, 3.432, 8.401], [8.205, 2.533, 0.127], [1.483, 0.909, 4.677], [5.623, 4.719, 3.09], [1.929, 7.731, 0.019], [5.891, 5.894, 8.226], [9.036, 6.752, 4.624], [0.612, 3.253, 4.253], [1.031, 6.596, 4.695], [0.641, 4.79, 6.329], [5.4, 7.202, 0.703], [10.3, 0.776, 2.859], [6.224, 3.658, 5.814], [3.226, 7.498, 6.525], [0.761, 8.544, 2.726], [6.046, 3.441, 8.371], [4.816, 1.553, 5.312], [9.114, 1.518, 5.094], [7.008, 6.938, 3.122], [8.865, 0.475, 8.888], [3.071, 3.328, 3.605], [8.766, 6.483, 7.511], [6.724, 10.425, 4.418], [3.289, 5.887, 9.245], [1.486, 4.227, 10.12], [2.858, 0.274, 2.595], [8.977, 8.989, 6.079], [1.679, 1.384, 9.474], [0.14, 2.933, 1.57], [8.909, 9.241, 3.578], [5.544, 3.209, 0.578], [8.265, 5.059, 9.487], [8.722, 4.007, 5.174], [0.278, 0.798, 6.935], [1.967, 9.656, 8.019]], "Ta": [[4.398, 3.458, 2.188], [9.572, 9.649, 1.802]], "Zr": [[7.032, 1.748, 5.352], [7.372, 1.913, 8.871], [7.979, 9.44, 7.782], [4.976, 4.828, 9.728], [1.969, 5.793, 0.646], [9.399, 2.926, 3.209], [5.573, 9.017, 10.433], [5.005, 6.773, 2.687], [9.9, 3.857, 10.325], [2.093, 4.781, 4.774], [7.35, 8.334, 4.669], [8.981, 6.995, 9.679], [6.674, 1.387, 1.406], [10.353, 7.148, 6.378], [7.471, 4.833, 7.326], [1.675, 1.931, 2.783], [10.122, 6.617, 2.837], [0.323, 0.013, 8.929], [7.386, 5.105, 4.114], [10.276, 10.319, 4.854], [2.672, 7.878, 8.577], [10.27, 2.875, 6.387], [4.447, 2.995, 6.806], [4.766, 10.426, 3.796], [2.62, 7.982, 4.564], [3.575, 1.474, 9.784], [2.424, 0.56, 6.5], [1.897, 4.52, 8.077], [5.181, 7.21, 6.816], [2.268, 9.293, 1.365]]}}, "run_times": ["melt and quench on the learned potential PET-MAD-S 1.6 (with VASP's single points, to correct its pressure), 6 runs (97 to 101 atoms): 7,078 to 13,055 s each on 4 vCPUs (AMD EPYC).", "r²SCAN+rVV10 relaxation in VASP, 6 runs (97 to 101 atoms): 347 to 801 s each on 16 vCPUs (AMD EPYC).", "r²SCAN response to a field in VASP, 4 runs (97 to 101 atoms): 1,523 to 2,778 s each on 16 vCPUs (AMD EPYC, Intel Xeon).", "r²SCAN+rVV10 force constants in VASP, 4 runs (97 to 101 atoms): 489 to 729 s each on 16 vCPUs (AMD EPYC, Intel Xeon).", "r²SCAN+rVV10 elastic constants in VASP, 6 runs (97 to 101 atoms): 647 to 1,115 s each on 16 vCPUs (AMD EPYC, Intel Xeon).", "HSE06 levels in VASP, 4 runs (97 to 101 atoms): 182 to 257 s each on 16 vCPUs (AMD EPYC, Intel Xeon).", "r²SCAN optical spectrum in VASP, 4 runs (97 to 101 atoms): 558 to 719 s each on 16 vCPUs (AMD EPYC, Intel Xeon)."]}